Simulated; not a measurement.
{"formula": "VO(SO4)", "space_group": "Pnma", "property": "altermagnetism and spin splitting", "method": {"name": "r²SCAN+U (U = 1 eV on V)", "program": "dft", "known_error": "Its classing of a given order agreed with a second analysis for all 137 antiferromagnets in our tests, so it is as sure as the calculated order and structure."}, "notes": ["The remaining notes are on the crystal's structure and ground state.", "r²SCAN+U can choose the wrong magnetic order, or give one to a crystal that really has none.", "A U can give moments to a compound with one d electron that really has none, as it does the metal SrVO₃, and VO₂, whose ions really pair."], "values": {"is_altermagnet": false, "largest_spin_moment_within_a_sphere_μB": 0.74, "best_other_order_less_best_altermagnet_meV_per_magnetic_atom": -3.6}, "structure": {"cell": {"a": 7.249, "b": 6.299, "c": 7.215}, "sites": [["V", "4c", 0.1624, 0.25, 0.2328], ["S", "4c", 0.3751, 0.25, 0.6283], ["O", "4c", 0.0474, 0.25, 0.9814], ["O", "4c", 0.2113, 0.25, 0.5072], ["O", "4c", 0.3781, 0.25, 0.1785], ["O", "8d", 0.1271, 0.564, 0.2517]], "relaxed_in": "r²SCAN+U (U = 1 eV on V)", "starting_structure": "a measured one from the Crystallography Open Database"}, "ground_state": {"method": "r²SCAN+U", "program": "dft", "energy_above_hull_meV_per_atom": 0, "magnetic_order": "antiferromagnetic"}, "notes_on_the_results": {"notes": ["In the calculated order, spins are parallel out to 3.63 Å, and opposed in all of the V–V pairs at 4.95 Å and in all at 5.17 Å. The real crystal's pattern can be another.", "It isn't an altermagnet, since an inversion takes one spin's atoms to the other's, which makes the two spins' bands the same at every k-point. Of the orders that were searched, the best altermagnet lies 3.6 meV per V higher. That compares the best order of each sort on the structure and k-points of the search's rougher runs, and so leaves out what each gains by relaxing."]}}